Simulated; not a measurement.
{"series": "X–H + H in a bond of the channel → bare X + H₂, in a cell of charge −1 (X is the site's own atom), at the dangling bond that H111 leaves in a stack of SiO₂ on Si(001) (model 3), and in stacks of the same bonding, by the channel's share of Ge", "what_changes": "the channel's share of Ge", "about": "These values are gathered from the members' own records, and the series may have further members that aren't given here. A pair of members is compared in the methods that have both. The methods disagree on it if two put it in opposite orders, each by more than any stated margin, and it's otherwise too close to tell if one is within that margin. Signs are counted likewise. A percentage is null where the mean size is within the margin. Agreement between methods doesn't show that they're right.", "quantities": [{"quantity": "the barrier from the start, in eV", "methods_and_checks": [{"for": ["0%: a dangling bond on Si, backed by two Si and one O, with Si"], "about": "Plane-wave PAW DFT, with waves that fade out about a cutoff of 510 eV and end at 561, the one k-point (¼, ¼, ¼) and 0.01 eV of Gaussian smearing. A learned potential proposed each route, and r²SCAN and HSE06 each relaxed its ends and its elastic band, unless a member's note says otherwise. The other hybrids are single points on HSE06's path, and the other functionals on r²SCAN's. Each member has its own lowest route, so the partner atoms can differ, as well as what the series changes. A route has a start and an end. Each is this route's own local minimum, with the reactants or the products side by side, and their lowest form can lie well under it. A site alone was relaxed once from the clean stack's structure, with no search for lower forms. Against 10 measured activation energies of H₂'s reaction with dangling bonds and of the H's loss, with zero-point terms, HSE06 was 0.35 eV off on average (16% of their size). That missed our marks, but beat predicting no change between like cases. The others' mean misses were: HISS 0.36 eV (17%), r²SCAN 0.39 eV (18%). At the Si and Ge of a channel, its barriers counted from H₂ in the gas were on average 0.33 eV too low (21%), and its energies to free an H atom 0.48 eV too high (18%). Some of the measured barriers count from H₂ dissolved in the oxide, which could move that first error by 0.1 eV (6%) either way. Those are all in Si, SiGe, SiC or SiO₂, and no other material's, passivant's or step's energy was checked. For SiO₂ on Si(001) (model 3), the HSE06 barrier for holes from Si into amorphous SiO₂, as a mean over its interfaces, is 0.69 eV (15%) under the median of 4 laboratories' measurements. For SiO₂ on Si(001) (model 3), the HSE06 barrier for electrons from the valence edge of Si into amorphous SiO₂, as a mean over its interfaces, is 0.55 eV (13%) under the median of 2 laboratories' measurements. On SiO₂ on Si(001) (model 3): The disorder of so small a cell leaves a built-in field of about 0.5 V/nm in the film, in HSE06, which shifts its levels with depth."}, {"for": ["25%: a dangling bond on Si, backed by two Si and one O, with Si₀.₇₅Ge₀.₂₅"], "about": "Plane-wave PAW DFT, with waves that fade out about a cutoff of 510 eV and end at 561, the one k-point (¼, ¼, ¼) and 0.01 eV of Gaussian smearing. A learned potential proposed each route, and r²SCAN and HSE06 each relaxed its ends and its elastic band, unless a member's note says otherwise. The other hybrids are single points on HSE06's path, and the other functionals on r²SCAN's. Each member has its own lowest route, so the partner atoms can differ, as well as what the series changes. A route has a start and an end. Each is this route's own local minimum, with the reactants or the products side by side, and their lowest form can lie well under it. A site alone was relaxed once from the clean stack's structure, with no search for lower forms. Against 10 measured activation energies of H₂'s reaction with dangling bonds and of the H's loss, with zero-point terms, HSE06 was 0.35 eV off on average (16% of their size). That missed our marks, but beat predicting no change between like cases. The others' mean misses were: HISS 0.36 eV (17%), r²SCAN 0.39 eV (18%). At the Si and Ge of a channel, its barriers counted from H₂ in the gas were on average 0.33 eV too low (21%), and its energies to free an H atom 0.48 eV too high (18%). Some of the measured barriers count from H₂ dissolved in the oxide, which could move that first error by 0.1 eV (6%) either way. Those are all in Si, SiGe, SiC or SiO₂, and no other material's, passivant's or step's energy was checked. On SiO₂ on strained Si₀.₇₅Ge₀.₂₅(001): The disorder of so small a cell leaves a built-in field of about 0.5 V/nm in the film, in HSE06, which shifts its levels with depth. The alloy's order has two planes of pure Si and two of half Ge in turn, which a trend with depth will follow. The three planes beside interface 2 have no Ge."}, {"for": ["50%: a dangling bond on Si, backed by one Ge, one O and one Si, with Si₀.₅Ge₀.₅"], "about": "Plane-wave PAW DFT, with waves that fade out about a cutoff of 510 eV and end at 561, the one k-point (¼, ¼, ¼) and 0.01 eV of Gaussian smearing. A learned potential proposed each route, and r²SCAN and HSE06 each relaxed its ends and its elastic band, unless a member's note says otherwise. The other hybrids are single points on HSE06's path, and the other functionals on r²SCAN's. Each member has its own lowest route, so the partner atoms can differ, as well as what the series changes. A route has a start and an end. Each is this route's own local minimum, with the reactants or the products side by side, and their lowest form can lie well under it. A site alone was relaxed once from the clean stack's structure, with no search for lower forms. Against 10 measured activation energies of H₂'s reaction with dangling bonds and of the H's loss, with zero-point terms, HSE06 was 0.35 eV off on average (16% of their size). That missed our marks, but beat predicting no change between like cases. The others' mean misses were: HISS 0.36 eV (17%), r²SCAN 0.39 eV (18%). At the Si and Ge of a channel, its barriers counted from H₂ in the gas were on average 0.33 eV too low (21%), and its energies to free an H atom 0.48 eV too high (18%). Some of the measured barriers count from H₂ dissolved in the oxide, which could move that first error by 0.1 eV (6%) either way. Those are all in Si, SiGe, SiC or SiO₂, and no other material's, passivant's or step's energy was checked. For SiO₂ on strained Si₀.₅Ge₀.₅(001), the HSE06 barrier for electrons from Si₀.₅Ge₀.₅ into amorphous SiO₂, as a mean over its interfaces, is 0.70 eV (23%) under one laboratory's measurement. On SiO₂ on strained Si₀.₅Ge₀.₅(001): The disorder of so small a cell leaves a built-in field of about 0.5 V/nm in the film, in HSE06, which shifts its levels with depth."}], "members": [{"member": "0%: a dangling bond on Si, backed by two Si and one O, with Si", "note": "In HSE06 and r²SCAN H210 starts on Si2 alone, and not midway in a bond. In HSE06 the path from the end has to climb at least 0.44 eV out of a well past the top, which is more than its barrier. So no rate is given that way. In HSE06 the path passes a well of at least 0.44 eV, so it is more than one step, and only one of its tops was climbed. In r²SCAN the path passes a well of at least 0.31 eV, so it is more than one step, and only one of its tops was climbed. In r²SCAN another route's end, with the products placed otherwise, lies 0.18 eV under this one's, so the barrier from there is that much higher.", "HSE06": 1.06, "HISS": 1.22, "r²SCAN": 1.0}, {"member": "25%: a dangling bond on Si, backed by two Si and one O, with Si₀.₇₅Ge₀.₂₅", "note": "In HSE06 and r²SCAN H210 starts on Si12 alone, and not midway in a bond. In r²SCAN another route's end, with the products placed otherwise, lies 0.18 eV under this one's, so the barrier from there is that much higher.", "HSE06": 1.05, "HISS": 1.22, "r²SCAN": 0.95}, {"member": "50%: a dangling bond on Si, backed by one Ge, one O and one Si, with Si₀.₅Ge₀.₅", "note": "In HSE06 and r²SCAN H210 starts on Si12 alone, and not midway in a bond. In r²SCAN another route's end, with the products placed otherwise, lies 0.17 eV under this one's, so the barrier from there is that much higher.", "HSE06": 1.21, "HISS": 1.38, "r²SCAN": 1.13}], "agreement": {"margin": 0.05, "all methods": {"on_each_member's_sign": {"agree": 3, "disagree": 0}, "on_each_pair's_order": {"agree": 2, "disagree": 0, "too_close_to_tell": 1}}, "HISS against HSE06": {"on_each_member's_sign": {"agree": 3, "disagree": 0}, "on_each_pair's_order": {"agree": 2, "disagree": 0, "too_close_to_tell": 1}, "mean_difference": 0.167, "mean_absolute_difference_as_percent_of_the_mean_size": 15.1, "mean_absolute_difference_in_changes_between_members_as_percent_of_their_mean_size": 6.3}, "r²SCAN against HSE06": {"on_each_member's_sign": {"agree": 3, "disagree": 0}, "on_each_pair's_order": {"agree": 2, "disagree": 0, "too_close_to_tell": 1}, "mean_difference": -0.08, "mean_absolute_difference_as_percent_of_the_mean_size": 7.2, "mean_absolute_difference_in_changes_between_members_as_percent_of_their_mean_size": 25.0}}}, {"quantity": "the reverse barrier, in eV", "methods_and_checks": [{"for": ["0%: a dangling bond on Si, backed by two Si and one O, with Si"], "about": "Plane-wave PAW DFT, with waves that fade out about a cutoff of 510 eV and end at 561, the one k-point (¼, ¼, ¼) and 0.01 eV of Gaussian smearing. A learned potential proposed each route, and r²SCAN and HSE06 each relaxed its ends and its elastic band, unless a member's note says otherwise. The other hybrids are single points on HSE06's path, and the other functionals on r²SCAN's. Each member has its own lowest route, so the partner atoms can differ, as well as what the series changes. A route has a start and an end. Each is this route's own local minimum, with the reactants or the products side by side, and their lowest form can lie well under it. A site alone was relaxed once from the clean stack's structure, with no search for lower forms. Against 10 measured activation energies of H₂'s reaction with dangling bonds and of the H's loss, with zero-point terms, HSE06 was 0.35 eV off on average (16% of their size). That missed our marks, but beat predicting no change between like cases. The others' mean misses were: HISS 0.36 eV (17%), r²SCAN 0.39 eV (18%). At the Si and Ge of a channel, its barriers counted from H₂ in the gas were on average 0.33 eV too low (21%), and its energies to free an H atom 0.48 eV too high (18%). Some of the measured barriers count from H₂ dissolved in the oxide, which could move that first error by 0.1 eV (6%) either way. Those are all in Si, SiGe, SiC or SiO₂, and no other material's, passivant's or step's energy was checked. For SiO₂ on Si(001) (model 3), the HSE06 barrier for holes from Si into amorphous SiO₂, as a mean over its interfaces, is 0.69 eV (15%) under the median of 4 laboratories' measurements. For SiO₂ on Si(001) (model 3), the HSE06 barrier for electrons from the valence edge of Si into amorphous SiO₂, as a mean over its interfaces, is 0.55 eV (13%) under the median of 2 laboratories' measurements. On SiO₂ on Si(001) (model 3): The disorder of so small a cell leaves a built-in field of about 0.5 V/nm in the film, in HSE06, which shifts its levels with depth."}, {"for": ["25%: a dangling bond on Si, backed by two Si and one O, with Si₀.₇₅Ge₀.₂₅"], "about": "Plane-wave PAW DFT, with waves that fade out about a cutoff of 510 eV and end at 561, the one k-point (¼, ¼, ¼) and 0.01 eV of Gaussian smearing. A learned potential proposed each route, and r²SCAN and HSE06 each relaxed its ends and its elastic band, unless a member's note says otherwise. The other hybrids are single points on HSE06's path, and the other functionals on r²SCAN's. Each member has its own lowest route, so the partner atoms can differ, as well as what the series changes. A route has a start and an end. Each is this route's own local minimum, with the reactants or the products side by side, and their lowest form can lie well under it. A site alone was relaxed once from the clean stack's structure, with no search for lower forms. Against 10 measured activation energies of H₂'s reaction with dangling bonds and of the H's loss, with zero-point terms, HSE06 was 0.35 eV off on average (16% of their size). That missed our marks, but beat predicting no change between like cases. The others' mean misses were: HISS 0.36 eV (17%), r²SCAN 0.39 eV (18%). At the Si and Ge of a channel, its barriers counted from H₂ in the gas were on average 0.33 eV too low (21%), and its energies to free an H atom 0.48 eV too high (18%). Some of the measured barriers count from H₂ dissolved in the oxide, which could move that first error by 0.1 eV (6%) either way. Those are all in Si, SiGe, SiC or SiO₂, and no other material's, passivant's or step's energy was checked. On SiO₂ on strained Si₀.₇₅Ge₀.₂₅(001): The disorder of so small a cell leaves a built-in field of about 0.5 V/nm in the film, in HSE06, which shifts its levels with depth. The alloy's order has two planes of pure Si and two of half Ge in turn, which a trend with depth will follow. The three planes beside interface 2 have no Ge."}, {"for": ["50%: a dangling bond on Si, backed by one Ge, one O and one Si, with Si₀.₅Ge₀.₅"], "about": "Plane-wave PAW DFT, with waves that fade out about a cutoff of 510 eV and end at 561, the one k-point (¼, ¼, ¼) and 0.01 eV of Gaussian smearing. A learned potential proposed each route, and r²SCAN and HSE06 each relaxed its ends and its elastic band, unless a member's note says otherwise. The other hybrids are single points on HSE06's path, and the other functionals on r²SCAN's. Each member has its own lowest route, so the partner atoms can differ, as well as what the series changes. A route has a start and an end. Each is this route's own local minimum, with the reactants or the products side by side, and their lowest form can lie well under it. A site alone was relaxed once from the clean stack's structure, with no search for lower forms. Against 10 measured activation energies of H₂'s reaction with dangling bonds and of the H's loss, with zero-point terms, HSE06 was 0.35 eV off on average (16% of their size). That missed our marks, but beat predicting no change between like cases. The others' mean misses were: HISS 0.36 eV (17%), r²SCAN 0.39 eV (18%). At the Si and Ge of a channel, its barriers counted from H₂ in the gas were on average 0.33 eV too low (21%), and its energies to free an H atom 0.48 eV too high (18%). Some of the measured barriers count from H₂ dissolved in the oxide, which could move that first error by 0.1 eV (6%) either way. Those are all in Si, SiGe, SiC or SiO₂, and no other material's, passivant's or step's energy was checked. For SiO₂ on strained Si₀.₅Ge₀.₅(001), the HSE06 barrier for electrons from Si₀.₅Ge₀.₅ into amorphous SiO₂, as a mean over its interfaces, is 0.70 eV (23%) under one laboratory's measurement. On SiO₂ on strained Si₀.₅Ge₀.₅(001): The disorder of so small a cell leaves a built-in field of about 0.5 V/nm in the film, in HSE06, which shifts its levels with depth."}], "members": [{"member": "0%: a dangling bond on Si, backed by two Si and one O, with Si", "note": "In HSE06 and r²SCAN H210 starts on Si2 alone, and not midway in a bond. In HSE06 the path from the end has to climb at least 0.44 eV out of a well past the top, which is more than its barrier. So no rate is given that way. In HSE06 the path passes a well of at least 0.44 eV, so it is more than one step, and only one of its tops was climbed. In r²SCAN the path passes a well of at least 0.31 eV, so it is more than one step, and only one of its tops was climbed. In r²SCAN another route's end, with the products placed otherwise, lies 0.18 eV under this one's, so the barrier from there is that much higher.", "HSE06": 0.19, "HISS": 0.26, "r²SCAN": 0.14}, {"member": "25%: a dangling bond on Si, backed by two Si and one O, with Si₀.₇₅Ge₀.₂₅", "note": "In HSE06 and r²SCAN H210 starts on Si12 alone, and not midway in a bond. In r²SCAN another route's end, with the products placed otherwise, lies 0.18 eV under this one's, so the barrier from there is that much higher.", "HSE06": 0.19, "HISS": 0.26, "r²SCAN": 0.14}, {"member": "50%: a dangling bond on Si, backed by one Ge, one O and one Si, with Si₀.₅Ge₀.₅", "note": "In HSE06 and r²SCAN H210 starts on Si12 alone, and not midway in a bond. In r²SCAN another route's end, with the products placed otherwise, lies 0.17 eV under this one's, so the barrier from there is that much higher.", "HSE06": 0.19, "HISS": 0.25, "r²SCAN": 0.13}], "agreement": {"margin": 0.05, "all methods": {"on_each_member's_sign": {"agree": 3, "disagree": 0}, "on_each_pair's_order": {"agree": 0, "disagree": 0, "too_close_to_tell": 3}}, "HISS against HSE06": {"on_each_member's_sign": {"agree": 3, "disagree": 0}, "on_each_pair's_order": {"agree": 0, "disagree": 0, "too_close_to_tell": 3}, "mean_difference": 0.0667, "mean_absolute_difference_as_percent_of_the_mean_size": 35.1, "mean_absolute_difference_in_changes_between_members_as_percent_of_their_mean_size": null}, "r²SCAN against HSE06": {"on_each_member's_sign": {"agree": 3, "disagree": 0}, "on_each_pair's_order": {"agree": 0, "disagree": 0, "too_close_to_tell": 3}, "mean_difference": -0.0533, "mean_absolute_difference_as_percent_of_the_mean_size": 28.1, "mean_absolute_difference_in_changes_between_members_as_percent_of_their_mean_size": null}}}, {"quantity": "the reaction energy, in eV", "methods_and_checks": [{"for": ["0%: a dangling bond on Si, backed by two Si and one O, with Si"], "about": "Plane-wave PAW DFT, with waves that fade out about a cutoff of 510 eV and end at 561, the one k-point (¼, ¼, ¼) and 0.01 eV of Gaussian smearing. A learned potential proposed each route, and r²SCAN and HSE06 each relaxed its ends and its elastic band, unless a member's note says otherwise. The other hybrids are single points on HSE06's path, and the other functionals on r²SCAN's. Each member has its own lowest route, so the partner atoms can differ, as well as what the series changes. A route has a start and an end. Each is this route's own local minimum, with the reactants or the products side by side, and their lowest form can lie well under it. A site alone was relaxed once from the clean stack's structure, with no search for lower forms. Against 10 measured activation energies of H₂'s reaction with dangling bonds and of the H's loss, with zero-point terms, HSE06 was 0.35 eV off on average (16% of their size). That missed our marks, but beat predicting no change between like cases. The others' mean misses were: HISS 0.36 eV (17%), r²SCAN 0.39 eV (18%). At the Si and Ge of a channel, its barriers counted from H₂ in the gas were on average 0.33 eV too low (21%), and its energies to free an H atom 0.48 eV too high (18%). Some of the measured barriers count from H₂ dissolved in the oxide, which could move that first error by 0.1 eV (6%) either way. Those are all in Si, SiGe, SiC or SiO₂, and no other material's, passivant's or step's energy was checked. For SiO₂ on Si(001) (model 3), the HSE06 barrier for holes from Si into amorphous SiO₂, as a mean over its interfaces, is 0.69 eV (15%) under the median of 4 laboratories' measurements. For SiO₂ on Si(001) (model 3), the HSE06 barrier for electrons from the valence edge of Si into amorphous SiO₂, as a mean over its interfaces, is 0.55 eV (13%) under the median of 2 laboratories' measurements. On SiO₂ on Si(001) (model 3): The disorder of so small a cell leaves a built-in field of about 0.5 V/nm in the film, in HSE06, which shifts its levels with depth."}, {"for": ["25%: a dangling bond on Si, backed by two Si and one O, with Si₀.₇₅Ge₀.₂₅"], "about": "Plane-wave PAW DFT, with waves that fade out about a cutoff of 510 eV and end at 561, the one k-point (¼, ¼, ¼) and 0.01 eV of Gaussian smearing. A learned potential proposed each route, and r²SCAN and HSE06 each relaxed its ends and its elastic band, unless a member's note says otherwise. The other hybrids are single points on HSE06's path, and the other functionals on r²SCAN's. Each member has its own lowest route, so the partner atoms can differ, as well as what the series changes. A route has a start and an end. Each is this route's own local minimum, with the reactants or the products side by side, and their lowest form can lie well under it. A site alone was relaxed once from the clean stack's structure, with no search for lower forms. Against 10 measured activation energies of H₂'s reaction with dangling bonds and of the H's loss, with zero-point terms, HSE06 was 0.35 eV off on average (16% of their size). That missed our marks, but beat predicting no change between like cases. The others' mean misses were: HISS 0.36 eV (17%), r²SCAN 0.39 eV (18%). At the Si and Ge of a channel, its barriers counted from H₂ in the gas were on average 0.33 eV too low (21%), and its energies to free an H atom 0.48 eV too high (18%). Some of the measured barriers count from H₂ dissolved in the oxide, which could move that first error by 0.1 eV (6%) either way. Those are all in Si, SiGe, SiC or SiO₂, and no other material's, passivant's or step's energy was checked. On SiO₂ on strained Si₀.₇₅Ge₀.₂₅(001): The disorder of so small a cell leaves a built-in field of about 0.5 V/nm in the film, in HSE06, which shifts its levels with depth. The alloy's order has two planes of pure Si and two of half Ge in turn, which a trend with depth will follow. The three planes beside interface 2 have no Ge."}, {"for": ["50%: a dangling bond on Si, backed by one Ge, one O and one Si, with Si₀.₅Ge₀.₅"], "about": "Plane-wave PAW DFT, with waves that fade out about a cutoff of 510 eV and end at 561, the one k-point (¼, ¼, ¼) and 0.01 eV of Gaussian smearing. A learned potential proposed each route, and r²SCAN and HSE06 each relaxed its ends and its elastic band, unless a member's note says otherwise. The other hybrids are single points on HSE06's path, and the other functionals on r²SCAN's. Each member has its own lowest route, so the partner atoms can differ, as well as what the series changes. A route has a start and an end. Each is this route's own local minimum, with the reactants or the products side by side, and their lowest form can lie well under it. A site alone was relaxed once from the clean stack's structure, with no search for lower forms. Against 10 measured activation energies of H₂'s reaction with dangling bonds and of the H's loss, with zero-point terms, HSE06 was 0.35 eV off on average (16% of their size). That missed our marks, but beat predicting no change between like cases. The others' mean misses were: HISS 0.36 eV (17%), r²SCAN 0.39 eV (18%). At the Si and Ge of a channel, its barriers counted from H₂ in the gas were on average 0.33 eV too low (21%), and its energies to free an H atom 0.48 eV too high (18%). Some of the measured barriers count from H₂ dissolved in the oxide, which could move that first error by 0.1 eV (6%) either way. Those are all in Si, SiGe, SiC or SiO₂, and no other material's, passivant's or step's energy was checked. For SiO₂ on strained Si₀.₅Ge₀.₅(001), the HSE06 barrier for electrons from Si₀.₅Ge₀.₅ into amorphous SiO₂, as a mean over its interfaces, is 0.70 eV (23%) under one laboratory's measurement. On SiO₂ on strained Si₀.₅Ge₀.₅(001): The disorder of so small a cell leaves a built-in field of about 0.5 V/nm in the film, in HSE06, which shifts its levels with depth."}], "members": [{"member": "0%: a dangling bond on Si, backed by two Si and one O, with Si", "note": "In HSE06 and r²SCAN H210 starts on Si2 alone, and not midway in a bond. In HSE06 the path from the end has to climb at least 0.44 eV out of a well past the top, which is more than its barrier. So no rate is given that way. In HSE06 the path passes a well of at least 0.44 eV, so it is more than one step, and only one of its tops was climbed. In r²SCAN the path passes a well of at least 0.31 eV, so it is more than one step, and only one of its tops was climbed. In r²SCAN another route's end, with the products placed otherwise, lies 0.18 eV under this one's, so the barrier from there is that much higher.", "HSE06": 0.87, "HISS": 0.96, "r²SCAN": 0.86}, {"member": "25%: a dangling bond on Si, backed by two Si and one O, with Si₀.₇₅Ge₀.₂₅", "note": "In HSE06 and r²SCAN H210 starts on Si12 alone, and not midway in a bond. In r²SCAN another route's end, with the products placed otherwise, lies 0.18 eV under this one's, so the barrier from there is that much higher.", "HSE06": 0.86, "HISS": 0.96, "r²SCAN": 0.81}, {"member": "50%: a dangling bond on Si, backed by one Ge, one O and one Si, with Si₀.₅Ge₀.₅", "note": "In HSE06 and r²SCAN H210 starts on Si12 alone, and not midway in a bond. In r²SCAN another route's end, with the products placed otherwise, lies 0.17 eV under this one's, so the barrier from there is that much higher.", "HSE06": 1.03, "HISS": 1.13, "r²SCAN": 1.0}], "agreement": {"margin": 0.05, "all methods": {"on_each_member's_sign": {"agree": 3, "disagree": 0}, "on_each_pair's_order": {"agree": 2, "disagree": 0, "too_close_to_tell": 1}}, "HISS against HSE06": {"on_each_member's_sign": {"agree": 3, "disagree": 0}, "on_each_pair's_order": {"agree": 2, "disagree": 0, "too_close_to_tell": 1}, "mean_difference": 0.0967, "mean_absolute_difference_as_percent_of_the_mean_size": 10.5, "mean_absolute_difference_in_changes_between_members_as_percent_of_their_mean_size": 5.9}, "r²SCAN against HSE06": {"on_each_member's_sign": {"agree": 3, "disagree": 0}, "on_each_pair's_order": {"agree": 2, "disagree": 0, "too_close_to_tell": 1}, "mean_difference": -0.03, "mean_absolute_difference_as_percent_of_the_mean_size": 3.3, "mean_absolute_difference_in_changes_between_members_as_percent_of_their_mean_size": 23.5}}}]}